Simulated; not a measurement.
{"formula": "Cu2TcCl6", "space_group": "R-3", "property": "effective masses", "method": {"name": "r²SCAN+rVV10 without spin–orbit coupling or phonons, as the bare bands' conductivity masses, averaged over each edge's carriers at 300 K", "program": "The DFT code and BoltzTraP2 26.3.1"}, "notes": ["A carrier's mass is the harmonic mean over directions.", "The distance to the next band is the least at one k-point, among the states within 0.1 eV of the edge.", "The masses are averaged over magnetic domains.", "The moments are held in their order, which a real crystal may have lost at 300 K. Another order, even of nearly the same energy, can halve or double a heavy mass.", "The remaining notes are on the crystal's structure and ground state.", "A non-collinear magnetic order, of which none was calculated, may be lower.", "Without a U, the gap in r²SCAN+rVV10 of a compound with moments on an open d shell can be several times too narrow.", "r²SCAN+rVV10 can choose the wrong magnetic order, or give one to a crystal that really has none."], "caution": "Some of these results are doubtful; see the notes after them.", "structure": {"cell": {"a": 6.187, "c": 17.206}, "sites": [["Cu", "6c", 0, 0, 0.2551], ["Tc", "3a", 0, 0, 0], ["Cl", "18f", -0.0173, 0.3019, 0.9192]], "relaxed_in": "r²SCAN+rVV10", "starting_structure": "a calculated one, made by putting other elements into a structure from the Materials Project or the Crystallography Open Database and relaxing it with the learned potential PET-OMat"}, "values": {"electron_mass_mₑ": 3.4, "electron_masses_by_direction_mₑ": {"in the ab plane": 2.7, "along c": 7.0}, "electron_density_of_states_mass_mₑ": 4.1, "effective_density_of_conduction_states_at_300_K_per_cm3": 2.1e+20, "distance_to_the_next_conduction_band_of_its_spin_eV": 0.04, "hole_mass_mₑ": 9.3, "hole_masses_by_direction_mₑ": {"in the ab plane": 7.0, "along c": 28}, "hole_density_of_states_mass_mₑ": 17, "effective_density_of_valence_states_at_300_K_per_cm3": 1.7e+21, "distance_to_the_next_valence_band_of_its_spin_eV": 0.0}, "ground_state": {"method": "r²SCAN+rVV10", "program": "dft", "energy_above_hull_meV_per_atom": 0, "magnetic_order": "antiferromagnetic"}, "notes_on_the_results": {"notes": ["The gap of these bands, 0.84 eV, is well under HSE06's, 1.87, so their edges may be other states than the real ones, or have other shapes.", "The magnetic cell is twice as large as the crystal's primitive cell. That folds the bands, so the next band can be the same one, brought from another wavevector.", "A check of the slopes at some points suggests that the interpolation makes the holes about 11% too heavy.", "The remaining notes are on the crystal's structure and ground state.", "In its magnetic order, a distortion strains the crystal by up to 0.3% and shifts atoms by up to 0.02 Å, which is averaged out in the structure that is given."], "on_the_method": {"known_error": "We have no test on magnets or on bands as narrow as its electrons' and holes', whose masses depend strongly on the functional, and whose real carriers often hop as small polarons."}}, "run_times": {"this_property": ["r²SCAN+rVV10 single point with band energies, 5 runs (18 atoms, 108 k-points, spin-polarised): from 33 s (bands at 161 k-points) to 61 s (bands at 320 k-points) on 16 vCPUs, summing to 3.9 min.", "BoltzTraP2, band interpolation and Boltzmann transport (18 atoms, 24 bands, 492 irreducible k-points): 16 s on 4 vCPUs (AMD EPYC).", "Together these used 63 vCPU-minutes."]}}